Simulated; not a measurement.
{"material": "BaPtAs", "space_group": "P2_13 (198)", "method": "Plane-wave PAW DFT in our DFT code, on a perfect, fully ordered crystal, which may really be disordered, or stable only at another pressure or temperature. The main method, r²SCAN, relaxed it at 0 K within its space group, and searched its primitive cell for a lower electronic or magnetic state. Its Fermi surface is in r²SCAN, PBEsol, LAK (the meta-GGA of Lebeda, Aschebrock and Kümmel), HSE06 and r²SCAN with spin–orbit coupling, all from that structure and any moments, with no further search. Spin–orbit coupling is left out unless it's named. The interpolated bands were cut into sheets at a row of energies, for a thermal mean at 295 K, and Chambers's formula was summed over the electrons' semiclassical orbits on them, without magnetic breakdown. Except in any section on phonons, the scattering isn't calculated. Every state is assumed to have either the same mean free path λ or the same relaxation time, whose size then cancels from the weak-field Hall coefficient. The Hall tensors for assumed scattering in r²SCAN, PBEsol, LAK, HSE06 and r²SCAN with spin–orbit coupling, at 295 K, and any bands' parts of them, come instead from further runs, in which our own code summed the weak-field limit of Chambers's formula over the sheets' triangles, with no orbits. Those sheets were cut at the usual accuracy.", "definitions": "The Hall tensor R is that of E = (R B) × J, and is negative for electrons. Its mean is a third of its trace. The Hall density is 1/|eR|, from that mean, and counts the carriers only for a single round pocket. ρλ is the resistivity times an equal path, and its mean is that of the mean conductivity. The Hall mobility is the size of the mean R over the mean resistivity, so in an anisotropic metal it mixes directions. It's left out where the anisotropy is extreme, or puts it above the mobility for every choice of axes. The ballistic conductance is per area of the named plane. x lies along a, y in the plane of a and b, and z at right angles to both.", "tests": "Our tests, as shares of a Hall tensor's largest component (or of 0.5e-10 m³/C, if that is more), for assumed scattering: in the main method, finer meshes and sheets moved about 4,000 metals' tensors at 0 K by a median 0.3%, about one in 100 by over 10%, and the worst by 56%. Our own sum over the triangles stands in for the orbits where the usual sheets failed, where ρλ differs over tenfold between directions, or where the tensors at 0 and 295 K lie very far apart. In PBEsol, VASP with BoltzTraP2 repeated 131 cells of up to 8 atoms within a median 2.5% for equal paths and 5% for equal times, though a tenth were over about 20% off, and the worst 73%. The finer settings moved the mean transverse magnetoresistance at 100 T nm by a median 0.3% of itself and up to 20%, where it's over 0.001%. HSE06's k-mesh is twice as coarse as the others', and neither it nor the phonons' meshes were tested.", "lab_check": "Our Hall coefficients missed their lab check, which was fixed beforehand for equal paths. In 15 nonmagnetic compounds at room temperature, two of them silicides and none an aluminide, the main method's differed from the measured ones by a median 59%, with one sign wrong, and 5 of 14 elements' signs were wrong too. For equal times the compounds' differed by 57%, with no sign wrong. With the phonons' own scattering they differed by 39%, with no sign wrong, in the 14 that gave a value. Most of the measurements are of films or were read off figures, and three doubtful ones were left out. Other studies of three of our worst misses, which we looked for only afterwards, differ from those used by up to tenfold and lie nearer to ours, so these figures may overstate our errors up to twofold.", "series": ["Crystals in P2_13 with 4 Ba, 4 Pt and 4 X in the primitive cell: Hall coefficients"], "doubts": ["Dispersion may matter to its structure, and was left out, so any weakly bound layers or chains may lie too far apart.", "Some of these results are doubtful; see the notes after them."], "with_the_phonons'_scattering": "Its phonons weren't calculated, so its stability is unchecked too.", "Hall_coefficient_at_295_K_for_assumed_scattering_1e-10_m3_C": {"r²SCAN": {"equal_mean_free_paths": 31.0, "equal_relaxation_times": -1.69}, "PBEsol": {"equal_mean_free_paths": 28.9, "equal_relaxation_times": 2.8}, "LAK": {"equal_mean_free_paths": 29.8, "equal_relaxation_times": -3.6}, "HSE06": {"equal_mean_free_paths": 42.3, "equal_relaxation_times": -2.54}, "r²SCAN with spin–orbit coupling": {"equal_mean_free_paths": 29.0, "equal_relaxation_times": -7.22}}, "its_mean_for_equal_paths": {"sign": "All 5 methods with a value have it positive, though they share that assumption.", "range_across_methods_1e-10_m3_C": 13.4, "as_percent_of_their_mean_size": 42.0, "equal_times_give_the_opposite_sign_in": ["r²SCAN", "LAK", "HSE06", "r²SCAN with spin–orbit coupling"]}, "from_that_mean": {"PBEsol": {"sign": "as of holes", "Hall_density_1e22_per_cm3": 0.216, "Hall_density_per_atom": 0.0557, "Hall_mobility_for_each_nm_of_path_cm2_V_s": 4.31}}, "by_band_in_r²SCAN_for_equal_paths": {"about": "The bands near the Fermi level, upwards in energy, but for those with next to no part. Two that a screw axis sticks together on a face of the zone count as one.", "bands": [{"percent_of_the_conductivity": 58.7, "part_of_the_mean_Hall_coefficient_1e-10_m3_C": 63.3}, {"percent_of_the_conductivity": 41.3, "part_of_the_mean_Hall_coefficient_1e-10_m3_C": -32.2}]}, "magnetoresistance": {"about": "The rise of the resistivity in a field, in % and to no finer than 0.001, for equal paths. It depends only on the field times the path. A mean is over fields and currents along x, y and z. These values have no lab check.", "transverse_mean": {"r²SCAN": {"100 T nm": 3.1, "1000 T nm": 160.0}, "PBEsol": {"100 T nm": 3.0, "1000 T nm": 160.0}, "LAK": {"100 T nm": 3.1, "1000 T nm": 160.0}, "HSE06": {"100 T nm": 3.4, "1000 T nm": 180.0}, "r²SCAN with spin–orbit coupling": {"100 T nm": 2.8, "1000 T nm": 130.0}}, "longitudinal_mean": {"r²SCAN": {"100 T nm": 0.53, "1000 T nm": 6.7}, "PBEsol": {"100 T nm": 0.38, "1000 T nm": 5.5}, "LAK": {"100 T nm": 0.57, "1000 T nm": 7.0}, "HSE06": {"100 T nm": 0.73, "1000 T nm": 9.0}, "r²SCAN with spin–orbit coupling": {"100 T nm": 0.41, "1000 T nm": 5.5}}}, "Fermi_surface": {"r²SCAN": {"rho_lambda_1e-16_ohm_m2": 69.4, "mean_speed_1e5_m_s": 3.11, "ballistic_conductance_1e15_S_m2": {"(001)": 0.108, "(110)": 0.108, "(111)": 0.109}}, "PBEsol": {"rho_lambda_1e-16_ohm_m2": 66.9, "mean_speed_1e5_m_s": 2.99, "ballistic_conductance_1e15_S_m2": {"(001)": 0.112, "(110)": 0.112, "(111)": 0.112}}, "LAK": {"rho_lambda_1e-16_ohm_m2": 67.5, "mean_speed_1e5_m_s": 3.13, "ballistic_conductance_1e15_S_m2": {"(001)": 0.111, "(110)": 0.111, "(111)": 0.112}}, "HSE06": {"rho_lambda_1e-16_ohm_m2": 78.8, "mean_speed_1e5_m_s": 3.57, "ballistic_conductance_1e15_S_m2": {"(001)": 0.0945, "(110)": 0.0953, "(111)": 0.0962}}, "r²SCAN with spin–orbit coupling": {"rho_lambda_1e-16_ohm_m2": 75.2, "mean_speed_1e5_m_s": 2.8, "ballistic_conductance_1e15_S_m2": {"(001)": 0.0984, "(110)": 0.0996, "(111)": 0.101}}}, "at_0_K": {"Hall_coefficient_1e-10_m3_C": {"r²SCAN": {"equal_mean_free_paths": 41.7, "equal_relaxation_times": 5.83}, "PBEsol": {"equal_mean_free_paths": 38.3, "equal_relaxation_times": 10.3}, "LAK": {"equal_mean_free_paths": 40.2, "equal_relaxation_times": 3.35}, "HSE06": {"equal_mean_free_paths": 55.6, "equal_relaxation_times": 5.48}, "r²SCAN with spin–orbit coupling": {"equal_mean_free_paths": 51.1, "equal_relaxation_times": 1.27}}, "largest_change_of_a_component_with_finer_meshes_and_sheets_in_r²SCAN": {"equal_mean_free_paths": {"1e-10_m3_C": 0.084, "percent_of_the_largest_component": 0.2}, "equal_relaxation_times": {"1e-10_m3_C": 0.026, "percent_of_the_largest_component": 0.4}}}, "copper_calculated_likewise": {"Hall_coefficient_at_295_K_1e-10_m3_C": {"with_the_phonons'_scattering": {"r²SCAN": -0.399, "PBEsol": -0.389, "RPBE": -0.477}, "equal_mean_free_paths": {"r²SCAN": -0.357, "PBEsol": -0.358, "LAK": -0.35, "HSE06": -0.375}, "equal_relaxation_times": {"r²SCAN": -0.452, "PBEsol": -0.453, "LAK": -0.444, "HSE06": -0.472}}, "transverse_magnetoresistance_at_100_T_nm_percent": {"r²SCAN": 0.027, "PBEsol": 0.027, "LAK": 0.027, "HSE06": 0.028}}, "structure_in_r²SCAN": {"conventional_cell": {"lengths_A": [6.7627, 6.7627, 6.7627], "angles_deg": [90.0, 90.0, 90.0]}, "primitive_vectors_A": [[6.7627, 0.0, 0.0], [0.0, 6.7627, 0.0], [0.0, 0.0, 6.7627]], "fractional_sites": [["Ba", 0.1128, 0.1128, 0.1128], ["Ba", 0.3872, 0.8872, 0.6128], ["Ba", 0.8872, 0.6128, 0.3872], ["Ba", 0.6128, 0.3872, 0.8872], ["Pt", 0.403, 0.403, 0.403], ["Pt", 0.097, 0.597, 0.903], ["Pt", 0.597, 0.903, 0.097], ["Pt", 0.903, 0.097, 0.597], ["As", 0.8293, 0.8293, 0.8293], ["As", 0.6707, 0.1707, 0.3293], ["As", 0.1707, 0.3293, 0.6707], ["As", 0.3293, 0.6707, 0.1707]]}, "notes_on_the_results": {"doubts": ["The mean Hall coefficient's sign depends on the scattering: r²SCAN's for equal paths is the opposite of that for equal times, and so may be wrong."]}, "run_times": ["r²SCAN relaxation of the crystal, with a search for lower electronic states, in our DFT code (12 atoms): 261 s on 32 vCPUs (Intel Xeon).", "r²SCAN Fermi sheets at 295 K, with their orbits in a magnetic field, in our DFT code (12 atoms): 118 s on 16 vCPUs (Intel Xeon).", "r²SCAN Fermi sheets at 0 K, with their orbits in a magnetic field, in our DFT code, 2 runs (12 atoms): 56 to 115 s each on 16 vCPUs (AMD EPYC, Intel Xeon).", "PBEsol Fermi sheets at 295 K, with their orbits in a magnetic field, in our DFT code (12 atoms): 61 s on 16 vCPUs (Intel Xeon).", "PBEsol Fermi sheets at 0 K, with their orbits in a magnetic field, in our DFT code (12 atoms): 15 s on 16 vCPUs (AMD EPYC).", "LAK Fermi sheets at 295 K, with their orbits in a magnetic field, in our DFT code (12 atoms): 54 s on 16 vCPUs (Intel Xeon).", "LAK Fermi sheets at 0 K, with their orbits in a magnetic field, in our DFT code (12 atoms): 33 s on 16 vCPUs (AMD EPYC).", "HSE06 Fermi sheets at 295 K, with their orbits in a magnetic field, in our DFT code (12 atoms): 189 s on 16 vCPUs (Intel Xeon).", "HSE06 Fermi sheets at 0 K, with their orbits in a magnetic field, in our DFT code (12 atoms): 83 s on 16 vCPUs (AMD EPYC).", "r²SCAN with spin–orbit coupling Fermi sheets at 295 K, with their orbits in a magnetic field, in our DFT code (12 atoms): 243 s on 16 vCPUs (Intel Xeon).", "r²SCAN with spin–orbit coupling Fermi sheets at 0 K, with their orbits in a magnetic field, in our DFT code (12 atoms): 226 s on 16 vCPUs (Intel Xeon).", "r²SCAN Fermi sheets at 295 K, for the sum over their triangles, in our DFT code (12 atoms): 130 s on 16 vCPUs (Intel Xeon).", "PBEsol Fermi sheets at 295 K, for the sum over their triangles, in our DFT code (12 atoms): 92 s on 16 vCPUs (Intel Xeon).", "LAK Fermi sheets at 295 K, for the sum over their triangles, in our DFT code (12 atoms): 78 s on 16 vCPUs (AMD EPYC).", "HSE06 Fermi sheets at 295 K, for the sum over their triangles, in our DFT code (12 atoms): 283 s on 16 vCPUs (Intel Xeon).", "r²SCAN with spin–orbit coupling Fermi sheets at 295 K, for the sum over their triangles, in our DFT code (12 atoms): 345 s on 16 vCPUs (AMD EPYC)."]}